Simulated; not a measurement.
{"formula": "Ca2Mg2As3", "space_group": "C2/m", "property": "surface energy and band edges", "of": {"face": "(1 0 -1)", "termination": "Mg, with CaAs2 at 0.90 Å beneath it as cut"}, "method": {"name": "r²SCAN on a slab, with HSE06 for the band edges that are marked so", "program": "dft", "known_error": "In our tests on ten faces, ionisation energies were on average 0.4 eV off in HSE06 and 0.8 in r²SCAN, and up to 1.1 and 1.7 too low (MgO), and seven faces' affinities 0.3 and 0.4 eV off on average, and up to 0.9 and 1.2; the surface energy is untested."}, "notes": ["The cut breaks 10.6 Ca–As (3.02 to 3.12 Å) and 3.5 Mg–As (2.71 Å) bonds per nm², for the two new faces together.", "The slab is bare and stoichiometric. A learned potential (PET-OMat) chose its cut and starting positions, from which r²SCAN relaxed it, with its middle held. A reconstruction may have been missed."], "structure": {"cell": {"a": 15.812, "b": 4.328, "c": 11.949, "beta": 125.87}, "sites": [["Ca", "4i", 0.1178, 0, 0.4683], ["Ca", "4i", 0.2314, 0, 0.8289], ["Mg", "4i", 0.0876, 0, 0.1591], ["Mg", "4i", 0.4527, 0, 0.1828], ["As", "4i", 0.1261, 0, 0.9732], ["As", "4i", 0.3456, 0, 0.6874], ["As", "4i", 0.4174, 0, 0.3791]], "relaxed_in": "r²SCAN", "starting_structure": "a calculated one from the Alexandria database", "slab": {"atoms": 42, "thickness_A": 17.5, "surface_cell": {"a": 4.33, "b": 13.09, "gamma": 90.0}}}, "values": {"surface_energy_J_per_m2": 0.64, "ionisation_energy_eV": 3.6, "electron_affinity_eV": 2.86, "ionisation_energy_hse06_eV": 3.76, "electron_affinity_hse06_eV": 2.73, "gap_at_face_eV": 0.74, "tensile_surface_stress_averaged_over_directions_N_per_m": 0.8, "outer_atoms_move_out_from_slab_middle_A": {"Mg": -0.29}}, "ground_state": {"method": "r²SCAN", "program": "dft", "energy_above_hull_meV_per_atom": 45, "magnetic_order": "none"}, "notes_on_the_results": {"notes": ["The remaining notes are on the crystal's structure and ground state.", "At its size, the gap in r²SCAN is typically 20 to 40% too narrow, by our tests, and can be under half the real one."]}, "run_times": {"this_property": ["The learned potential PET-OMat, first guess at the structure, which DFT may not use (14 atoms): 10 s on 4 vCPUs (AMD EPYC).", "The learned potential PET-OMat, screening and relaxations of candidate slabs, 3 runs (at most 128 atoms): from 43 s (1 face) to 4.9 min (14 faces) on 16 vCPUs, summing to 6.5 min.", "r²SCAN relaxation in a fixed cell, 6 runs (cell with vacuum): from 21 s (28 atoms, 12 k-points, 5 steps) to 3.3 min (112 atoms, 4 k-points, 6 steps) on 16 vCPUs, summing to 5.8 min.", "r²SCAN single point, 10 runs: from 11 s (14 atoms, 126 k-points) to 70 s (112 atoms, 9 k-points, cell with vacuum) on 16 vCPUs, summing to 4.5 min.", "r²SCAN single point, 2 runs (28 atoms, 8 k-points, cell with vacuum): 70 to 75 s each on 4 vCPUs (Intel Xeon).", "r²SCAN single point with band energies, 3 runs (cell with vacuum): from 53 s (42 atoms, 21 k-points, bands at 21 k-points) to 2.8 min (112 atoms, 9 k-points, bands at 14 k-points) on 16 vCPUs, summing to 5.2 min.", "r²SCAN single point with band energies, 2 runs (14 atoms, bands at 1 k-point): 24 s (54 k-points) and 29 s (81 k-points) on 4 vCPUs (Intel Xeon).", "HSE06 single point with band energies (14 atoms, 54 k-points, bands at 7 k-points): 55 s on 16 vCPUs (AMD EPYC).", "HSE06 single point, 3 runs (cell with vacuum): from 80 s (28 atoms, 8 k-points) to 3.7 min (70 atoms, 4 k-points) on 16 vCPUs (AMD EPYC), summing to 6.5 min.", "Together these used 8.0 vCPU-hours.", "These runs were for 3 cuts of its faces together."]}}